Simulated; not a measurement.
{"formula": "LiTl2MnBr6", "space_group": "P2_1/c", "property": "orbital make-up of the electronic states", "method": {"name": "r²SCAN+U+rVV10 (U = 1.7 eV on Mn), with Löwdin's projections of the states", "program": "our DFT code", "known_error": "In our tests on eleven compounds of Cr to Ni, VASP's U, which acts on other orbitals than our DFT code's, gave the d states 1 to 9 points more of the valence edge, in one made the lowest empty state another band's, and moved the d states' centre up by up to 0.4 eV and the anion's p down by up to 0.6 in the five where those were compared, while another choice of orbitals often changes a share by 10 to 60% of itself."}, "notes": ["Our DFT code projects the states on free atoms' orbitals, made orthogonal by Löwdin's method, and our own script averages over energy, so counts and shares are approximate.", "A shell's centre is the mean energy of the middle 80% of its filled states, over all its element's atoms, and its marks are the means around their 10% and 90% points. Its count includes its share of the bonds, so a formally empty shell has one too.", "Energies are from the valence-band top, and states are counted down to −12 eV, or −17 for Tl 6s, Tl 6p and Br 4p. A shell may have gaps between its marks, so its centre is a mean and needn't be a level. Weight in a distant band can pull a mark far out, and the centre too.", "The U lowers the filled states of the shell that it acts on and raises the empty ones, so these figures depend on its size.", "The shares of the highest filled and the lowest empty state are means over any states that are degenerate with them. Those within 0.3 eV can differ, since a flatter band nearby can outweigh that state.", "The rest of the states lies in shells that aren't named, such as most elements' outer s, or in no orbital, as between the atoms. Most metals' empty p shells aren't projected on, so their neighbours' counts and shares take in part of that weight.", "These states are calculated without spin–orbit coupling, which would split Br 4p and Tl 6p.", "The remaining notes are on the crystal's structure and ground state.", "In our tests on five chlorides and bromides, the gap in r²SCAN with a U was up to 1.5 eV too narrow.", "r²SCAN+U+rVV10 can choose the wrong magnetic order, or give one to a crystal that really has none."], "caution": "The crystal's structure or ground state is in some doubt; see the notes after the results.", "structure": {"cell": {"a": 7.07, "b": 7.535, "c": 12.604, "beta": 123.44}, "sites": [["Li", "2a", 0, 0, 0], ["Tl", "4e", 0.2296, 0.0676, 0.7572], ["Mn", "2d", 0.5, 0, 0.5], ["Br", "4e", 0.1786, 0.1847, 0.4696], ["Br", "4e", 0.2657, 0.6959, 0.4767], ["Br", "4e", 0.3228, 0.5105, 0.764]], "relaxed_in": "r²SCAN+U+rVV10 (U = 1.7 eV on Mn)", "starting_structure": "a calculated one from the Open Quantum Materials Database"}, "values": {"filled_shells": {"Tl 6s": {"electrons_per_atom": 2.0, "centre_eV": -3.28, "lower_mark_eV": -4.7, "upper_mark_eV": -0.4}, "Tl 6p": {"electrons_per_atom": 0.8, "centre_eV": null, "lower_mark_eV": null, "upper_mark_eV": -1.1}, "Mn 3d": {"electrons_per_atom": 5.1, "centre_eV": -3.97, "lower_mark_eV": -4.7, "upper_mark_eV": -1.7}, "Br 4p": {"electrons_per_atom": 5.4, "centre_eV": -1.85, "lower_mark_eV": -3.9, "upper_mark_eV": -0.6}}, "shares_within_0.3_eV_of_the_valence_band_top_percent": {"Br 4p": 77, "Tl 6s": 18, "Mn 3d": 4, "Tl 6p": 1, "the rest": 1}, "shares_within_0.3_eV_of_the_conduction_band_bottom_percent": {"Br 4p": 73, "Mn 3d": 23, "Tl 6s": 1, "the rest": 2}, "shares_of_the_highest_filled_state_percent": {"Br 4p": 76, "Tl 6s": 21, "Mn 3d": 2, "the rest": 1}, "shares_of_the_lowest_empty_state_percent": {"Br 4p": 71, "Mn 3d": 25, "Tl 6s": 1, "the rest": 3}, "other_spins_edge_below_the_valence_band_top_eV": 0.06, "other_spins_edge_above_the_conduction_band_bottom_eV": 2.97, "top_and_bottom_have_opposite_spins": false}, "ground_state": {"method": "r²SCAN+U+rVV10", "program": "our DFT code", "energy_above_hull_meV_per_atom": 64, "magnetic_order": "ferromagnetic"}, "notes_on_the_results": {"notes": ["Part of Tl 6p lies far down, among the s bands, which pull its lower mark down to −14.4 eV, and can pull its centre too, which comes out at −4.31 eV, so neither is given as a value.", "The remaining notes are on the crystal's structure and ground state.", "The electrons with a U may settle in several states, and this is the lowest that a search found in this cell."]}, "run_times": {"this_property": ["Our DFT code, r²SCAN+U+rVV10 single point with density of states (20 atoms, 48 k-points, 384-point k-mesh for the density of states, spin-polarised): 2.4 min on 16 vCPUs (Intel Xeon)."]}}